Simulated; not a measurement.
{"formula": "RbKGeTeSe2", "space_group": "C2/m", "property": "electric field gradients and quadrupole couplings", "method": {"name": "r²SCAN+rVV10", "program": "dft", "known_error": "In our tests on 74 crystals, 83 quadrupole couplings of various elements lay typically 10% from the measured ones, and within 25% four times in five, though small ones can be far off."}, "notes": ["The gradients are for atoms at rest. Vzz is the tensor's principal value of largest size. A coupling is the size of eQVzz/h, for the isotope's tabulated quadrupole moment Q (Stone, IAEA, INDC(NDS)-0833, 2021). A site's number counts its element's sites in the structure's order.", "Spin–orbit coupling is left out, which can move the gradients at and beside Te. In our tests it moved some heavy elements' by next to nothing, and Bi's in Bi₂Se₃ by over half.", "The remaining notes are on the crystal's structure and ground state.", "Without spin–orbit coupling, a narrow gap in r²SCAN+rVV10 of a compound of Sb, Te, Hg or Tl can be too wide as well as too narrow."], "caution": "Some of these results are doubtful; see the notes after them.", "values": {"sites": {"Rb": {"Vzz_1e21_V_per_m2": 2.81, "asymmetry": 0.88, "isotope": "87Rb", "quadrupole_coupling_size_MHz": 9.08, "highest_NQR_line_MHz": 5.09}, "K": {"Vzz_1e21_V_per_m2": -1.55, "asymmetry": 0.71, "Vzz_axis": "at 18° to its shortest bond (to Se)", "isotope": "39K", "quadrupole_coupling_size_MHz": 2.25, "highest_NQR_line_MHz": 1.22}, "Ge": {"Vzz_1e21_V_per_m2": -7.29, "asymmetry": 0.71, "isotope": "73Ge", "quadrupole_coupling_size_MHz": 34.6, "highest_NQR_line_MHz": 5.52}, "Te": {"Vzz_1e21_V_per_m2": -52.9, "asymmetry": 0.5}, "Se1": {"Vzz_1e21_V_per_m2": 39.1, "asymmetry": 0.14}, "Se2": {"Vzz_1e21_V_per_m2": 40.1, "asymmetry": 0.06}}}, "structure": {"cell": {"a": 13.63, "b": 7.382, "c": 9.716, "beta": 120.83}, "sites": [["Rb", "4i", 0.0931, 0, 0.3873], ["K", "4i", 0.3299, 0, 0.1836], ["Ge", "4i", 0.3713, 0, 0.8035], ["Te", "4g", 0, 0.2395, 0], ["Se", "4i", 0.1962, 0, 0.7866], ["Se", "4i", 0.3851, 0, 0.5762]], "relaxed_in": "r²SCAN+rVV10", "starting_structure": "a calculated one from the Open Quantum Materials Database"}, "ground_state": {"method": "r²SCAN+rVV10", "program": "dft", "energy_above_hull_meV_per_atom": 45, "magnetic_order": "none"}, "notes_on_the_results": {"notes": ["Where the asymmetry is near 1, Vzz's sign and axis say little."]}, "run_times": {"this_property": ["r²SCAN+rVV10 single point with electric field gradients (12 atoms, 100 k-points): 20 s on 16 vCPUs (Intel Xeon)."]}}